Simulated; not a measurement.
{"formula": "Li", "space_group": "Im-3m", "property": "relaxed structure and formation energy", "method": {"name": "r²SCAN", "program": "dft", "known_error": "On elements in our tests, it missed measured volumes by 1.5% on average. Its competing phases and elements may have used one too. Put on one zero, their energies agreed within 0.13 meV per atom in nine of ten, but about one magnetic run in fifty ended in another state."}, "notes": ["A learned potential took the relaxation's first steps, and DFT finished it. No distortion of lower symmetry was looked for, except any that an order of spins or orbitals brings, so the crystal may be unstable against one.", "The hull is built from a list of measured and predicted phases of these elements, in the same method. Most of those were relaxed by a learned potential and then loosely by DFT, which in a few left the potential's cell as it was.", "The states at the Fermi level are averaged over about 0.1 eV.", "The formation energy is relative to bcc Li."], "structure": {"cell": {"a": 3.477}, "sites": [["Li", "2a", 0, 0, 0]], "relaxed_in": "r²SCAN", "before_relaxation": {"source": "a measured one from the Crystallography Open Database", "space_group": "Im-3m", "cell": {"a": 3.509}, "sites": [["Li", "2a", 0, 0, 0]]}}, "values": {"formation_energy_eV_per_atom": 0.0, "energy_above_hull_meV_per_atom": 0, "cohesive_energy_eV_per_atom": 1.58, "band_gap_eV": 0.0, "states_at_fermi_level_per_eV_per_atom": 0.43, "unenhanced_sommerfeld_coefficient_mJ_per_K2_per_mol_of_atoms": 1.02, "density_g_per_cm3": 0.55, "volume_Å3_per_atom": 21.02, "magnetic_order": "none", "dimensions_of_bonding": 3, "is_polar": false, "nearest_neighbours_Å": {"Li–Li": 3.01}, "neighbours": {"Li": "8 Li at 3.01 Å [cube]"}}, "measured": ["Measured at 293 K: a = 3.509 Å (Covington and Montgomery, The Journal of Chemical Physics, 1957; COD 9012448). The relaxed volume is 2.7% smaller.", "The measured cohesive energy is 1.67 eV per atom, with the zero-point energy taken out (quoted by Jana and Śmiga, arXiv:2611.38481, 2026).", "The measured bulk modulus is 11.6 GPa (quoted by Dai et al., Materials, 2019).", "The measured isotropic shear modulus is 4 GPa, a Hill average, at 25 °C, from elastic constants by nanoindentation, on grains of a polycrystal (quoted by Aspinall et al., Nature Communications, 2024).", "The measured isotropic Young's modulus is 10.7 GPa, a Hill average, at 25 °C, from elastic constants by nanoindentation, on grains of a polycrystal (quoted by Aspinall et al., Nature Communications, 2024).", "The measured isotropic Poisson's ratio is 0.381, by acoustic pulse-echo (Masias et al., Journal of Materials Science, 2019).", "The measured pressure of the first change of structure is about 7.5 GPa, to the fcc structure, by x-ray diffraction, on lithium with a little dissolved palladium (Frost et al., Scientific Reports, 2022).", "The measured melting point is 454 K (quoted by Jauch et al., KfK 4144, 1986).", "The measured heat capacity is 24.8 J/(K·mol of atoms), at 298 K (quoted by the CRC Handbook of Chemistry and Physics, 2000).", "The measured standard entropy is 29.1 J/(K·mol of atoms), at 298 K (quoted by the CRC Handbook of Chemistry and Physics, 2000).", "The measured linear thermal expansion is 46.6 × 10⁻⁶/K, at room temperature (quoted on the web site tf.uni-kiel.de).", "The measured Grüneisen parameter is 0.878, from 4 K to room temperature, from the measured equation of state (Anderson and Swenson, Physical Review B, 1985).", "The measured resistivity is 9.28 μΩ cm, at 293 K (quoted by Wikipedia).", "The measured plasma energy is 6.4 eV, by fitting optical data (quoted by Prandini et al., arXiv:1906.06942, 2019).", "The measured work function is 2.93 eV, on a polycrystal (quoted by Tran et al., arXiv:1902.07811, 2019).", "The measured heat of fusion is 3 kJ per mole of atoms, at 453.7 K (quoted by Hazrati et al., arXiv:1410.5632, 2014).", "The measured change of volume on melting is 1.6% (quoted by Burakovsky et al., arXiv:cond-mat/0004011, 2000).", "The measured elastic constants are C₁₁ = 13.4 GPa, C₁₂ = 11.3 GPa and C₄₄ = 8.82 GPa, at room temperature, on a single crystal (quoted by Yousefpour and Bhattacharya, arXiv:2612.09144, 2026).", "A measured cohesive energy includes spin–orbit coupling, which usually lowers it, and which matters only with heavier elements. Zero-point motion, which a calculated one leaves out, lowers it too, unless that has been taken out.", "Measured: Sommerfeld coefficient 1.63 mJ/(K²·mol of atoms) (bcc).", "Measured: band gap 0 eV (bcc, a metal, no gap).", "Measured: cohesive energy 1.63 eV per atom (0 K).", "Measured: cohesive energy 1.67 eV per atom (sublimation energy).", "Measured: cohesive energy 160 kJ/mol (enthalpy of atomisation).", "Measured: density 0.534 g/cm³ (at STP).", "Measured: volume 21.63 Å³/atom (293 K, diffraction).", "Measured: volume 21.05 Å³/atom (20 K, diffraction)."], "notes_on_the_results": {"notes": ["Another structure of this formula, a measured one (COD 9017802) in space group R-3m, lies 1 meV per atom below the crystal, which counts as a tie, and has nearly the same volume.", "The relaxed crystal is itself among the listed phases, one from the Materials Project, and the Materials Project or the COD lists a sample in its space group.", "No moments survive from a start with parallel spins. The first, coarse run had moments, which died in the relaxation."]}, "run_times": {"relaxation_and_ground_state": ["r²SCAN single point (1 atom, 8×8×8 k-mesh, spin-polarised): 6 s on 4 vCPUs (AMD EPYC).", "r²SCAN relaxation, 3 runs (1 atom, 4 steps): from 7 s (22×22×22 k-mesh) to 9 s (16×16×16 k-mesh, spin-polarised) on 4 vCPUs (AMD EPYC), summing to 24 s.", "r²SCAN single point with band energies (1 atom, 13×13×13 k-mesh, bands at 331 k-points): 5 s on 4 vCPUs (AMD EPYC).", "Together these used 2.3 vCPU-minutes."]}}